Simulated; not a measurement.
{"formula": "HfIrSi", "space_group": "Pnma", "property": "relaxed structure and formation energy", "method": {"name": "r²SCAN", "program": "dft", "known_error": "On alloys and other crystals with few anions or none in our tests, it missed measured formation enthalpies by 0.05 eV per atom and volumes by 1.5% on average. Its competing phases and elements may have used any of our builds. Put on one zero, their energies agreed within 0.13 meV per atom in nine of ten, but about one magnetic run in fifty ended in another state."}, "notes": ["A learned potential took the relaxation's first steps, and DFT finished it. No distortion of lower symmetry was looked for, except any that an order of spins or orbitals brings, so the crystal may be unstable against one.", "The values with spin–orbit coupling rest on a further run, with no atom moved. All the others leave it out.", "The hull is built from a list of measured and predicted phases of these elements, in the same method. Most of those were relaxed by a learned potential and then loosely by DFT, which in a few left the potential's cell as it was.", "In our tests the cohesive energies of 22 transition metals missed by 0.4 eV per atom on average, and a compound carries its elements' errors in proportion.", "The states at the Fermi level are averaged over about 0.1 eV.", "The formation energy is relative to hcp Hf, fcc Ir and diamond Si."], "values": {"formation_energy_eV_per_atom": -1.16, "energy_above_hull_meV_per_atom": 0, "cohesive_energy_eV_per_atom": 7.21, "band_gap_eV": 0.0, "states_at_fermi_level_per_eV_per_atom": 0.58, "unenhanced_sommerfeld_coefficient_mJ_per_K2_per_mol_of_atoms": 1.36, "density_g_per_cm3": 14.07, "volume_Å3_per_atom": 15.69, "magnetic_order": "none", "formation_energy_with_spin_orbit_eV_per_atom": -1.159, "band_gap_with_spin_orbit_eV": 0.0, "states_at_fermi_level_with_spin_orbit_per_eV_per_atom": 0.57, "dimensions_of_bonding": 3, "is_polar": false, "nearest_neighbours_Å": {"Ir–Si": 2.44, "Hf–Si": 2.78}, "neighbours": {"Hf": "5 Si (1 at 2.78 and 4 at 2.79 Å), 6 Ir at 2.94 to 3.02 Å and 4 Hf (2 at 3.33 and 2 at 3.39 Å)", "Ir": "4 Si (2 at 2.44, 1 at 2.46 and 1 at 2.47 Å), 6 Hf at 2.94 to 3.02 Å and 2 Ir at 2.96 Å [distorted cuboctahedron]", "Si": "4 Ir (2 at 2.44, 1 at 2.46 and 1 at 2.47 Å) and 5 Hf (1 at 2.78 and 4 at 2.79 Å)"}, "shortest_distances_of_other_pairs_Å": {"Si–Si": 3.77}, "lowest_mixture_of_other_formulas": [{"formula": "Hf4Ir7Si6", "space_group": "Im-3m", "share_of_atoms": 0.472, "formation_energy_eV_per_atom": -1.044, "structure_is_from": "Alexandria"}, {"formula": "Hf2IrSi2", "space_group": "P4/mbm", "share_of_atoms": 0.417, "formation_energy_eV_per_atom": -1.042, "structure_is_from": "Alexandria"}, {"formula": "HfIr", "space_group": "Cmcm", "share_of_atoms": 0.111, "formation_energy_eV_per_atom": -1.053, "structure_is_by_analogy": true}], "energy_above_that_mixture_meV_per_atom": -116}, "measured": ["Measured: band gap 0 eV (C37 (Co2Si type), a metal, no gap)."], "structure": {"cell": {"a": 6.477, "b": 3.94, "c": 7.375}, "sites": [["Hf", "4c", 0.0189, 0.25, 0.1813], ["Ir", "4c", 0.1535, 0.25, 0.5654], ["Si", "4c", 0.2772, 0.25, 0.8807]], "relaxed_in": "r²SCAN", "before_relaxation": {"source": "a calculated one, made by putting other elements into a structure from the Materials Project or the Crystallography Open Database and relaxing it with the learned potential PET-OMat", "space_group": "Pnma", "cell": {"a": 6.497, "b": 3.965, "c": 7.415}, "sites": [["Hf", "4c", 0.0157, 0.25, 0.1824], ["Ir", "4c", 0.1521, 0.25, 0.5642], ["Si", "4c", 0.2743, 0.25, 0.8799]]}}, "notes_on_the_results": {"notes": ["Learned potentials relaxed some other structures of this formula and put them higher, and DFT didn't calculate them. The nearest is in space group P-62m, and is estimated to lie about 150 meV per atom higher.", "The relaxed crystal is itself among the listed phases, one built by analogy with a form of HfRhSi.", "No lower state came from starting with parallel or opposed spins."]}, "run_times": {"relaxation_and_ground_state": ["The learned potential PET-MAD, first guess at the structure, which DFT may not use (12 atoms): 9 s on 4 vCPUs (AMD EPYC).", "r²SCAN single point, 10 runs: from 11 s (12 atoms, 168 k-points, light settings) to 1.7 min (24 atoms, 96 k-points, spin-polarised, light settings) on 4 vCPUs (Intel Xeon), summing to 7.0 min.", "r²SCAN single point (12 atoms, 168 k-points, spin-polarised, light settings): 7 s on 16 vCPUs (AMD EPYC).", "r²SCAN single point (12 atoms, 168 k-points, spin-polarised, light settings): 4 s on one H100 GPU.", "r²SCAN relaxation, 2 runs (12 atoms): 14 s (224 k-points, 6 steps) and 25 s (450 k-points, 5 steps) on 16 vCPUs.", "r²SCAN single point with band energies (12 atoms, 240 k-points, bands at 226 k-points): 49 s on 4 vCPUs (Intel Xeon).", "r²SCAN single point with density of states (12 atoms, 108 k-points, 864-point k-mesh for the density of states): 22 s on 4 vCPUs (AMD EPYC 9R45).", "r²SCAN+SOC single point with density of states (12 atoms, 108 k-points, 864-point k-mesh for the density of states): 4 s on one H100 GPU.", "Together these used 46 vCPU-minutes and 8 s of an H100."]}}